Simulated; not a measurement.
{"series": "Wet etching by HF, with no further water molecules: Si(SiH₃)–SiH₃, with OH or F on the centre", "what_changes": "the number of F groups on the centre", "about": "These values are gathered from the members' own records, and the series may have further members that aren't given here. A pair of members is compared in the methods that have both. The methods disagree on it if two put it in opposite orders, each by more than any stated margin, and it's otherwise too close to tell if one is within that margin. Signs are counted likewise. A percentage is null where the mean size is within the margin. Agreement between methods doesn't show that they're right.", "quantities": [{"quantity": "the free-energy barrier at 25 °C, in kJ/mol, as the largest rise from the separate reactants, their complex or an intermediate", "methods_and_checks": ["Each cluster is a free molecule, whose name gives the bond that breaks after a dash, or as atoms 1 and 2 of its SMILES, and one step's rate isn't a film's etch rate. The functionals' values are def2-TZVPD single points by PySCF 2.15.1, in SMD water unless another continuum is named, on B3LYP-D4's structures, which a learned potential proposed, and with B3LYP-D4's vibrations. Any CCSD(T) is Psi4 1.11's DLPNO, with MP2's correction to the basis limit and ωB97M-V's solvation. The separate reactants are the cluster alone, and the etchant with its waters, each at 1 mol/L but for water, which is pure. Every method's barrier is along the path whose top is the lowest found by ωB97M-V, though it may start from a minimum beside that path, and every method's highest free energy is on that same path, which needn't be the lowest by the other methods. These calculations missed their check against measurements. ωB97M-V's barriers are 13 kJ/mol (17%) off on average for molecules in water, and order 49 of 53 clearly different pairs rightly, but its differences are about as far off as the measured ones are large. Against films' etch rates it's 27 kJ/mol (30%) off for Si, Ge and their compounds, and 44 (54%) too low for metals' oxides. It orders only 24 of 35 clear pairs of films rightly, and wrongly makes nitride faster than silica in dilute HF, and Ge slower than Si in H₂O₂."], "members": [{"member": "Si(SiH₃)(OH)₂–SiH₃", "note": "Direct.", "ωB97M-V": 152.6, "PBE0-D3(BJ)": 151.3, "r²SCAN-D4": 132.9, "LC-ωPBE-D3(BJ)": 157.1, "CCSD(T)": 168.3, "ωB97M-V in C-PCM": 154.5}, {"member": "Si(SiH₃)F₂–SiH₃", "note": "Direct.", "ωB97M-V": 164.1, "PBE0-D3(BJ)": 162.2, "r²SCAN-D4": 144.2, "LC-ωPBE-D3(BJ)": 167.7, "CCSD(T)": 180.0, "ωB97M-V in C-PCM": 166.2}], "agreement": {"margin": 4.0, "all methods": {"on_each_member's_sign": {"agree": 2, "disagree": 0}, "on_each_pair's_order": {"agree": 1, "disagree": 0}}, "PBE0-D3(BJ) against ωB97M-V": {"on_each_member's_sign": {"agree": 2, "disagree": 0}, "on_each_pair's_order": {"agree": 1, "disagree": 0}, "mean_difference": -1.6, "mean_absolute_difference_as_percent_of_the_mean_size": 1.0, "mean_absolute_difference_in_changes_between_members_as_percent_of_their_mean_size": 5.2}, "r²SCAN-D4 against ωB97M-V": {"on_each_member's_sign": {"agree": 2, "disagree": 0}, "on_each_pair's_order": {"agree": 1, "disagree": 0}, "mean_difference": -19.8, "mean_absolute_difference_as_percent_of_the_mean_size": 12.5, "mean_absolute_difference_in_changes_between_members_as_percent_of_their_mean_size": 1.7}, "LC-ωPBE-D3(BJ) against ωB97M-V": {"on_each_member's_sign": {"agree": 2, "disagree": 0}, "on_each_pair's_order": {"agree": 1, "disagree": 0}, "mean_difference": 4.05, "mean_absolute_difference_as_percent_of_the_mean_size": 2.6, "mean_absolute_difference_in_changes_between_members_as_percent_of_their_mean_size": 7.8}, "CCSD(T) against ωB97M-V": {"on_each_member's_sign": {"agree": 2, "disagree": 0}, "on_each_pair's_order": {"agree": 1, "disagree": 0}, "mean_difference": 15.8, "mean_absolute_difference_as_percent_of_the_mean_size": 10.0, "mean_absolute_difference_in_changes_between_members_as_percent_of_their_mean_size": 1.7}, "ωB97M-V in C-PCM against ωB97M-V": {"on_each_member's_sign": {"agree": 2, "disagree": 0}, "on_each_pair's_order": {"agree": 1, "disagree": 0}, "mean_difference": 2.0, "mean_absolute_difference_as_percent_of_the_mean_size": 1.3, "mean_absolute_difference_in_changes_between_members_as_percent_of_their_mean_size": 1.7}}}, {"quantity": "the path's highest free energy above the separate reactants at 25 °C, in kJ/mol", "methods_and_checks": ["Each cluster is a free molecule, whose name gives the bond that breaks after a dash, or as atoms 1 and 2 of its SMILES, and one step's rate isn't a film's etch rate. The functionals' values are def2-TZVPD single points by PySCF 2.15.1, in SMD water unless another continuum is named, on B3LYP-D4's structures, which a learned potential proposed, and with B3LYP-D4's vibrations. Any CCSD(T) is Psi4 1.11's DLPNO, with MP2's correction to the basis limit and ωB97M-V's solvation. The separate reactants are the cluster alone, and the etchant with its waters, each at 1 mol/L but for water, which is pure. Every method's barrier is along the path whose top is the lowest found by ωB97M-V, though it may start from a minimum beside that path, and every method's highest free energy is on that same path, which needn't be the lowest by the other methods. These calculations missed their check against measurements. ωB97M-V's barriers are 13 kJ/mol (17%) off on average for molecules in water, and order 49 of 53 clearly different pairs rightly, but its differences are about as far off as the measured ones are large. Against films' etch rates it's 27 kJ/mol (30%) off for Si, Ge and their compounds, and 44 (54%) too low for metals' oxides. It orders only 24 of 35 clear pairs of films rightly, and wrongly makes nitride faster than silica in dilute HF, and Ge slower than Si in H₂O₂."], "members": [{"member": "Si(SiH₃)(OH)₂–SiH₃", "ωB97M-V": 152.6, "PBE0-D3(BJ)": 151.3, "r²SCAN-D4": 132.9, "LC-ωPBE-D3(BJ)": 157.1, "CCSD(T)": 168.3, "ωB97M-V in C-PCM": 154.5}, {"member": "Si(SiH₃)F₂–SiH₃", "ωB97M-V": 164.1, "PBE0-D3(BJ)": 162.2, "r²SCAN-D4": 144.2, "LC-ωPBE-D3(BJ)": 167.7, "CCSD(T)": 180.0, "ωB97M-V in C-PCM": 166.2}], "agreement": {"margin": 4.0, "all methods": {"on_each_member's_sign": {"agree": 2, "disagree": 0}, "on_each_pair's_order": {"agree": 1, "disagree": 0}}, "PBE0-D3(BJ) against ωB97M-V": {"on_each_member's_sign": {"agree": 2, "disagree": 0}, "on_each_pair's_order": {"agree": 1, "disagree": 0}, "mean_difference": -1.6, "mean_absolute_difference_as_percent_of_the_mean_size": 1.0, "mean_absolute_difference_in_changes_between_members_as_percent_of_their_mean_size": 5.2}, "r²SCAN-D4 against ωB97M-V": {"on_each_member's_sign": {"agree": 2, "disagree": 0}, "on_each_pair's_order": {"agree": 1, "disagree": 0}, "mean_difference": -19.8, "mean_absolute_difference_as_percent_of_the_mean_size": 12.5, "mean_absolute_difference_in_changes_between_members_as_percent_of_their_mean_size": 1.7}, "LC-ωPBE-D3(BJ) against ωB97M-V": {"on_each_member's_sign": {"agree": 2, "disagree": 0}, "on_each_pair's_order": {"agree": 1, "disagree": 0}, "mean_difference": 4.05, "mean_absolute_difference_as_percent_of_the_mean_size": 2.6, "mean_absolute_difference_in_changes_between_members_as_percent_of_their_mean_size": 7.8}, "CCSD(T) against ωB97M-V": {"on_each_member's_sign": {"agree": 2, "disagree": 0}, "on_each_pair's_order": {"agree": 1, "disagree": 0}, "mean_difference": 15.8, "mean_absolute_difference_as_percent_of_the_mean_size": 10.0, "mean_absolute_difference_in_changes_between_members_as_percent_of_their_mean_size": 1.7}, "ωB97M-V in C-PCM against ωB97M-V": {"on_each_member's_sign": {"agree": 2, "disagree": 0}, "on_each_pair's_order": {"agree": 1, "disagree": 0}, "mean_difference": 2.0, "mean_absolute_difference_as_percent_of_the_mean_size": 1.3, "mean_absolute_difference_in_changes_between_members_as_percent_of_their_mean_size": 1.7}}}, {"quantity": "the free energy of the whole reaction with the neutral reagent, between separate molecules with no explicit water at 25 °C, in kJ/mol", "methods_and_checks": ["Each cluster is a free molecule, whose name gives the bond that breaks after a dash, or as atoms 1 and 2 of its SMILES, and one step's rate isn't a film's etch rate. The functionals' values are def2-TZVPD single points by PySCF 2.15.1, in SMD water unless another continuum is named, on B3LYP-D4's structures, which a learned potential proposed, and with B3LYP-D4's vibrations. Any CCSD(T) is Psi4 1.11's DLPNO, with MP2's correction to the basis limit and ωB97M-V's solvation. The separate reactants are the cluster alone, and the etchant with its waters, each at 1 mol/L but for water, which is pure.", "Against eight measured equilibria, ωB97M-V's net reactions are 28 kJ/mol (109%) too favourable for the four in which HF replaces a borate's OH, and 6 (47%) off on average for the rest.", "Against the NBS tables (Wagman et al., J. Phys. Chem. Ref. Data 11, Suppl. 2, 1982), ωB97M-V in SMD hydrates a lone HF 14 kJ/mol (43%) too weakly, and a water 4 kJ/mol (16%) too strongly, which by itself makes the side with HF too high."], "members": [{"member": "Si(SiH₃)(OH)₂–SiH₃", "ωB97M-V": -163.4, "PBE0-D3(BJ)": -140.1, "r²SCAN-D4": -158.7, "LC-ωPBE-D3(BJ)": -147.7, "CCSD(T)": -158.3, "ωB97M-V in C-PCM": -165.0}, {"member": "Si(SiH₃)F₂–SiH₃", "ωB97M-V": -158.3, "PBE0-D3(BJ)": -135.7, "r²SCAN-D4": -154.2, "LC-ωPBE-D3(BJ)": -142.3, "CCSD(T)": -155.2, "ωB97M-V in C-PCM": -159.9}], "agreement": {"margin": 4.0, "all methods": {"on_each_member's_sign": {"agree": 2, "disagree": 0}, "on_each_pair's_order": {"agree": 0, "disagree": 0, "too_close_to_tell": 1}}, "PBE0-D3(BJ) against ωB97M-V": {"on_each_member's_sign": {"agree": 2, "disagree": 0}, "on_each_pair's_order": {"agree": 1, "disagree": 0}, "mean_difference": 23.0, "mean_absolute_difference_as_percent_of_the_mean_size": 14.3, "mean_absolute_difference_in_changes_between_members_as_percent_of_their_mean_size": 13.7}, "r²SCAN-D4 against ωB97M-V": {"on_each_member's_sign": {"agree": 2, "disagree": 0}, "on_each_pair's_order": {"agree": 1, "disagree": 0}, "mean_difference": 4.4, "mean_absolute_difference_as_percent_of_the_mean_size": 2.7, "mean_absolute_difference_in_changes_between_members_as_percent_of_their_mean_size": 11.8}, "LC-ωPBE-D3(BJ) against ωB97M-V": {"on_each_member's_sign": {"agree": 2, "disagree": 0}, "on_each_pair's_order": {"agree": 1, "disagree": 0}, "mean_difference": 15.9, "mean_absolute_difference_as_percent_of_the_mean_size": 9.9, "mean_absolute_difference_in_changes_between_members_as_percent_of_their_mean_size": 5.9}, "CCSD(T) against ωB97M-V": {"on_each_member's_sign": {"agree": 2, "disagree": 0}, "on_each_pair's_order": {"agree": 0, "disagree": 0, "too_close_to_tell": 1}, "mean_difference": 4.1, "mean_absolute_difference_as_percent_of_the_mean_size": 2.5, "mean_absolute_difference_in_changes_between_members_as_percent_of_their_mean_size": 39.2}, "ωB97M-V in C-PCM against ωB97M-V": {"on_each_member's_sign": {"agree": 2, "disagree": 0}, "on_each_pair's_order": {"agree": 1, "disagree": 0}, "mean_difference": -1.6, "mean_absolute_difference_as_percent_of_the_mean_size": 1.0, "mean_absolute_difference_in_changes_between_members_as_percent_of_their_mean_size": 0.0}}}]}